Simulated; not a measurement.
{"step": "Si–H → H in one of that atom's back bonds", "site": "a dangling bond on Si, backed by three Si", "place": "0.9 Å into the Si from interface 1, the upper (001) face of Si under Al₂O₃", "stack": "Al₂O₃ on Si(001)", "series": ["H that leaves one passivated site, to end in a back bond (at H108, a dangling bond on Si, backed by three Si) in a stack of Al₂O₃ on Si(001), by the charge", "the step X–H → H in one of that atom's back bonds (X is the site's own atom), at the dangling bonds in a stack of Al₂O₃ on Si(001)"], "model": "The clean cell has 255 atoms and is 10.9 × 10.9 Å in the plane. It repeats 17 Å of Si and 15 Å of amorphous Al₂O₃, with no vacuum. The cell is a periodic stack of 17 Å of Si(001), at its own r²SCAN lattice in the plane, and 15 Å of amorphous Al₂O₃, of about 3.2 g/cm³. The channel's two faces have 24 Si–O and 4 Si–H bonds, and 2 Si–Si between their own atoms. The film has just enough oxygen to close every shell. The learned potentials NEP89 and PET-MAD melted the film and cooled it over about 110 ps, with restraints that kept the faces' chosen bonds, the layers and a small dipole, and kept it from crystallising. It was chosen from several such quenches for a clean gap and a weak field in the channel, in r²SCAN. r²SCAN made and undid 12 defects in it, to let it settle, and relaxed its atoms and its period. A real interface has many local structures, and this is only one model. The disorder of so small a cell leaves a built-in field of about 0.7 V/nm in the film, in HSE06, which shifts its levels with depth.", "method": "Plane-wave PAW DFT in our DFT code, with waves that fade out about a cutoff of 510 eV and end at 561, the one k-point (¼, ¼, ¼) and 0.01 eV of Gaussian smearing. A model of springs sketched routes for this step, with its possible partners and the sides from which they meet. PET-MAD and another learned potential followed those, and proposed 4 routes. The meta-GGA r²SCAN took a single point at each one's top, and relaxed the ends of each, with all atoms free in a fixed lattice. It ran a climbing-image nudged elastic band of five inner images on 1 of them. The screened hybrid HSE06 then relaxed that route's ends and band again. The values in the double range-separated hybrid HISS are single points on HSE06's structures. The values in the GGA RPBE are single points on r²SCAN's structures. The periodic images of each stage's fitted dipole are removed by this study's own model of layered dielectrics. Every functional's start, top and end were solved with a search for lower electronic states. This is one step at one site of one model, and another mechanism can be lower. The energies have no vibrations, tunnelling or temperature.", "known_errors": "Against 10 measured activation energies of H₂'s reaction with dangling bonds and of the H's loss, with zero-point terms, HSE06 was 0.35 eV off on average (16% of their size). That missed our marks, but beat predicting no change between like cases. The others' mean misses were: HISS 0.36 eV (17%), r²SCAN 0.39 eV (18%). At the Si and Ge of a channel, its barriers counted from H₂ in the gas were on average 0.33 eV too low (21%), and its energies to free an H atom 0.48 eV too high (18%). Some of the measured barriers count from H₂ dissolved in the oxide, which could move that first error by 0.1 eV (6%) either way. Those are all in Si, SiGe, SiC or SiO₂, and no other material's, passivant's or step's energy was checked. In 162 cases drawn at random, a wider search from another seed found a top over 0.1 eV lower in r²SCAN for 11, by up to 1.05 eV (65% of its barrier). In 124 cases, VASP's r²SCAN barrier on the same structures differed by 0.01 eV on average (0.9%).", "conventions": "The reaction energy is the end's less the start's. Each is this route's own local minimum, with the reactants or the products side by side, and their lowest form can lie well under it. Atoms keep their numbers in the clean stack, but for added ones and the site's own H, which follow those, and z runs across the layers. Each near atom is given in one periodic image, so a bond may cross the cell's edge. An IAO charge is an atom's charge in our DFT code's intrinsic atomic orbitals.", "bonds_in_HSE06": {"broken": ["Si97–Si98"], "formed": ["Si97–Al127", "Si98–H256"]}, "barrier_eV": {"HSE06": 1.78, "HISS": 1.95, "r²SCAN": 1.66, "RPBE": 1.58}, "reverse_barrier_eV": {"HSE06": 0.83, "HISS": 0.93, "r²SCAN": 0.71, "RPBE": 0.66}, "reaction_energy_eV": {"HSE06": 0.95, "HISS": 1.02, "r²SCAN": 0.95, "RPBE": 0.91}, "agreement_of_the_functionals": {"spread_of_the_barrier": "0.37 eV, or 21% of HSE06's barrier", "all_give_the_reaction_energy_one_sign": true}, "paths": {"HSE06": {"distance_along_it_angstrom": [0.0, 0.61, 1.26, 1.89, 2.59, 3.33, 3.94], "uncorrected_energy_eV": [0.0, 0.23, 1.27, 1.78, 1.5, 1.03, 0.96], "lengths_angstrom": {"Si97–Si98": [2.39, 2.37, 2.66, 3.1, 3.18, 2.96, 2.87], "Si97–Al127": [3.11, 3.17, 3.16, 3.06, 2.83, 2.63, 2.58], "Si98–H256": [3.08, 2.69, 2.15, 1.85, 1.61, 1.6, 1.62]}}, "r²SCAN": {"distance_along_it_angstrom": [0.0, 0.57, 1.2, 1.81, 2.52, 3.18, 3.88], "uncorrected_energy_eV": [0.0, 0.23, 1.27, 1.66, 1.43, 1.05, 0.96], "lengths_angstrom": {"Si97–Si98": [2.39, 2.38, 2.73, 3.16, 3.21, 3.02, 2.91], "Si97–Al127": [3.1, 3.17, 3.17, 3.07, 2.86, 2.65, 2.58], "Si98–H256": [3.09, 2.67, 2.19, 1.91, 1.63, 1.6, 1.61]}}}, "hydrogen's_vibrations_in_r²SCAN": {"moving_atoms_with_all_others_held": ["H256"], "harmonic_modes_per_cm": {"start": [623, 729, 2148], "top": ["252i", 531, 2188], "end": [661, 1147, 1727]}, "zero_point_energy_to_add_eV": {"barrier": {"H": -0.048, "D": -0.034}, "reverse_barrier": {"H": -0.051, "D": -0.036}, "reaction_energy": {"H": 0.002, "D": 0.002}}}, "rates": {"about": "Estimates as (kT/h) exp(−barrier/kT), with any zero-point term above, and with no entropy or tunnelling. They are for atoms that already lie as at that end, so the supply of a reactant isn't in them. A barrier under 0.15 eV has none, nor has a path with no top between its ends, or an end that is held or that lies over a dip. The isotope ratio is from the harmonic partition functions of the modes above. An error of 0.1 eV is a factor of 18 at 125 °C, and of 6 at 400 °C.", "forward at 125 °C": {"log10_per_second": {"HSE06": -9.0, "HISS": -11.2, "r²SCAN": -7.5, "RPBE": -6.5}, "spread_in_decades": 4.7, "rate_over_that_with_D_for_every_moving_H": 1.6}, "forward at 400 °C": {"log10_per_second": {"HSE06": 0.2, "HISS": -1.1, "r²SCAN": 1.1, "RPBE": 1.7}, "spread_in_decades": 2.8, "rate_over_that_with_D_for_every_moving_H": 1.5}, "reverse at 125 °C": {"log10_per_second": {"HSE06": 3.1, "HISS": 1.8, "r²SCAN": 4.6, "RPBE": 5.2}, "spread_in_decades": 3.4, "rate_over_that_with_D_for_every_moving_H": 1.6}, "reverse at 400 °C": {"log10_per_second": {"HSE06": 7.3, "HISS": 6.6, "r²SCAN": 8.2, "RPBE": 8.6}, "spread_in_decades": 2.0, "rate_over_that_with_D_for_every_moving_H": 1.4}}, "electrons_in_HSE06": {"gap of Si, eV": 1.13, "start": {"iao_charges": {"H256": -0.06, "Si97": 0.07, "Si98": 0.55}}, "top": {"iao_charges": {"H256": -0.12, "Si97": 0.04, "Si98": 0.68}, "localised orbitals over the valence edge of Si": [{"eV": -0.24, "spin": "both", "filling": 1.0, "largest_shares": {"Si97": 0.22, "H256": 0.07, "Si98": 0.06, "Si91": 0.04}}]}, "end": {"iao_charges": {"H256": -0.12, "Si97": 0.08, "Si98": 0.79}}}, "ends_in_HSE06": {"start": [{"atom": "H256", "bonds_angstrom": {"Si97": 1.491}}, {"atom": "Si97", "bonds_angstrom": {"H256": 1.491, "Si94": 2.309, "Si91": 2.314, "Si98": 2.387}, "bond_angles_degrees": [102.6, 106.0, 106.7, 106.7, 111.3, 121.8]}, {"atom": "Si98", "bonds_angstrom": {"O109": 1.664, "Si90": 2.335, "Si89": 2.365, "Si97": 2.387}, "bond_angles_degrees": [96.1, 108.3, 108.4, 108.5, 115.7, 118.5]}], "end": [{"atom": "H256", "bonds_angstrom": {"Si98": 1.618, "Si97": 1.643}, "bond_angles_degrees": [123.6]}, {"atom": "Si97", "bonds_angstrom": {"H256": 1.643, "Si91": 2.334, "Si94": 2.374, "Al127": 2.579}, "bond_angles_degrees": [81.9, 86.5, 101.1, 112.0, 117.0, 131.0]}, {"atom": "Si98", "bonds_angstrom": {"O109": 1.615, "H256": 1.618, "Si90": 2.319, "Si89": 2.324}, "bond_angles_degrees": [89.7, 90.0, 107.0, 115.8, 119.0, 122.1]}]}, "near_atoms_in_HSE06_angstrom": {"start": {"H256": [-1.07, -0.66, 0.6], "Si97": [-0.76, -0.37, -0.83], "Si98": [0.92, 1.31, -0.67], "O109": [0.94, 1.38, 1.0], "Al127": [0.38, -0.12, 2.05], "O216": [0.26, -1.83, 2.06], "O205": [-0.89, 1.07, 2.46], "Si91": [0.21, -2.19, -1.87], "Si94": [-2.62, 0.68, -1.71], "Al153": [-0.17, 2.65, 2.02], "Si90": [2.87, 0.5, -1.67], "Si82": [1.63, -0.87, -3.17], "Si89": [0.2, 3.22, -1.87], "Si81": [-1.28, 1.97, -3.17], "Si100": [1.44, -3.73, -0.61], "O245": [-3.34, -0.37, 2.38], "Al169": [-2.29, 0.62, 3.4], "O110": [-0.79, 4.07, 0.98], "Al214": [-0.38, -3.09, 3.13], "Si101": [4.37, -0.54, -0.14], "Si73": [0.17, 0.54, -4.41], "O238": [1.27, 3.69, 2.38], "O139": [-1.96, -2.25, 3.58], "Si99": [-0.71, 4.83, -0.47], "O115": [-3.6, -3.11, 1.16], "Al249": [-3.47, -2.23, 2.7]}, "top, those over 0.1 Å from the start": {"H256": [0.0, 0.0, 0.0], "Si97": [-1.12, -0.84, -0.56], "Si98": [1.01, 1.41, -0.65], "O109": [0.99, 1.5, 0.99], "Si94": [-2.55, 0.65, -1.64]}, "end, those over 0.1 Å from the start": {"H256": [0.17, 0.57, -1.35], "Si97": [-0.72, -0.51, -0.49], "Si98": [1.19, 1.63, -0.69], "O109": [0.94, 1.59, 0.91], "Al127": [0.28, -0.19, 1.87], "O216": [0.18, -1.9, 2.06], "Si94": [-2.51, 0.61, -1.58], "Si90": [2.97, 0.53, -1.68], "Si89": [0.22, 3.34, -1.93]}}, "other_routes_in_r²SCAN": ["Its end relaxed to the start's bonds, or most of the way.", "Its end relaxed to the start's bonds, or most of the way."], "run_times": ["r²SCAN relaxation in our DFT code (255 atoms): 63 s on 16 vCPUs (AMD EPYC).", "r²SCAN single point with a search for lower states in our DFT code, 4 runs (255 atoms): 123 to 256 s each on 16 vCPUs (AMD EPYC, AMD EPYC 9755, Intel Xeon).", "sketches of the reaction's routes from a model of springs: 5 s on 2 vCPUs (Intel Xeon).", "searches for saddles and their ends with a learned potential, and not DFT (255 atoms): 15 s on one shared H100.", "r²SCAN single point in our DFT code, 4 runs (255 atoms): 48 to 60 s each on 16 vCPUs (AMD EPYC, Intel Xeon).", "r²SCAN relaxation of a reaction's end in our DFT code, 6 runs (255 atoms): 54 to 354 s each on 16 vCPUs (AMD EPYC, AMD EPYC 9755, Intel Xeon).", "search of the reaction's routes with the learned potential PET-MAD (255 atoms): 840 s on 16 vCPUs (AMD EPYC).", "r²SCAN elastic band in our DFT code (255 atoms): 1,065 s on 16 vCPUs (Intel Xeon).", "HSE06 relaxation in our DFT code (255 atoms): 289 s on 16 vCPUs (AMD EPYC).", "HSE06 single point with a search for lower states in our DFT code (255 atoms): 433 s on 32 vCPUs (AMD EPYC).", "HSE06 relaxation of a reaction's end in our DFT code, 2 runs (255 atoms): 13 to 15 s each on one H100.", "HSE06 elastic band in our DFT code (255 atoms): 70 s on one H100.", "HSE06 single point with a search for lower states in our DFT code, 3 runs (255 atoms): 32 to 35 s each on one H100.", "HISS single point with a search for lower states in our DFT code, 3 runs (255 atoms): 47 to 63 s each on one H100.", "HISS single point with a search for lower states in our DFT code (255 atoms): 512 s on 32 vCPUs (AMD EPYC).", "RPBE single point with a search for lower states in our DFT code, 4 runs (255 atoms): 69 to 264 s each on 16 vCPUs (AMD EPYC, Intel Xeon).", "r²SCAN displacements of hydrogen in our DFT code, 3 runs (255 atoms): 133 to 236 s each on 16 vCPUs (AMD EPYC)."]}